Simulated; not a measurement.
{"formula": "La3IrGa", "space_group": "C2/m", "property": "magnetic ground state among collinear orders", "method": {"name": "r²SCAN", "program": "dft", "known_error": "On metals with no moment on V to Ni or in an f shell in our tests, it told rightly whether a magnet has a net moment or is an antiferromagnet in 4 of 7, gave moments to 7 of 18 that have no magnetic order, and made weak magnets' moments several times too large. Its competing phases and elements may have used any of our builds. Put on one zero, their energies agreed within 0.13 meV per atom in nine of ten, but about one magnetic run in fifty ended in another state."}, "notes": ["The moments are spins alone, and a site's is that within a sphere whose radius is about 0.4 of its atom's shortest bond.", "A label such as La1 counts that element's sites, in the structure's order.", "The polarisation is averaged over about 0.1 eV, and is negative since it favours the spin of the negative moments.", "The values leave out spin–orbit coupling."], "caution": "Some of these results are doubtful; see the notes after them.", "values": {"magnetic_order": "ferrimagnetic", "kind_of_order_is_decided_in_this_method": false, "net_moment_μB_per_formula_unit": 0.02, "magnetisation_T": 0.002, "site_moments_μB": {"La1": -0.06, "La2": 0.04, "La3": 0.04}, "spin_polarisation_at_fermi_level_percent": -2, "list_of_orders": [{"order": "weak moments", "energy_meV_per_magnetic_atom": 0}, {"order": "parallel spins", "energy_meV_per_magnetic_atom": 3.0}, {"order": "no moments", "energy_meV_per_magnetic_atom": 8.5}]}, "structure": {"cell": {"a": 14.933, "b": 4.558, "c": 10.167, "beta": 121.78}, "sites": [["La", "4i", 0.097, 0, 0.4432], ["La", "4i", 0.3352, 0, 0.1775], ["La", "4i", 0.3649, 0, 0.8023], ["Ir", "4i", 0.2751, 0, 0.4104], ["Ga", "4i", 0.0648, 0, 0.9308]], "relaxed_in": "r²SCAN", "starting_structure": "a calculated one from the Alexandria database"}, "ground_state": {"method": "r²SCAN", "program": "dft", "energy_above_hull_meV_per_atom": 99}, "notes_on_the_results": {"notes": ["Another order lies about as low in the rougher runs, and the net moment is small, so the kind of order isn't decided.", "By their coarse meshes of k-points, the list's energies can be several meV off.", "Spins are opposed in all of the La1–La3 pairs at 3.64 Å and in all at 3.74 Å. DFT often gives a metal weak moments that the real one lacks, so this one's may not be real.", "This is the lowest state found from ten collinear starts. The list's distances and energies, per La, are from rougher runs with fewer k-points, on the structure relaxed from parallel spins. With the two compared states relaxed and with the full k-points, the best other state whose large spins aren't parallel, which has no moments, lies 4.6 meV per La higher."]}}